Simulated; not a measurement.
{"formula": "La2CuGaSe5", "space_group": "Cmc2_1", "property": "point defect", "of": {"defect": "Mg on Cu's site"}, "method": {"name": "HSE06 supercell at one k-point, with the atoms held where r²SCAN+rVV10 left them after a search in PBEsol, and corrected for its size", "program": "VASP 6.6.1, with our DFT code for the band gap and the permittivities, and pydefect 0.10.1 for the correction"}, "notes": ["Charges from +1 to −1 were calculated, in a supercell of 54 atoms whose images lie 10.9 Å apart. There, at one mean-value k-point, away from Γ, VASP relaxed eleven defect structures with PBEsol, and then, with r²SCAN+rVV10, the best at each charge that the defect held. A relaxation stops, often at its first step in the second functional, once it is predicted to gain under 4 meV more in the first or 8 meV in the second, and that gain is counted. One that runs out of steps may have up to 50 meV left. The size correction (after Kumagai and Oba) uses a static permittivity of 16.7 to 18.6 by axis.", "Only the nearest neighbours are listed, so longer bonds may be left out.", "A shallow level's depth isn't the hybrid's own, since the model takes its mass and permittivity from the study in r²SCAN.", "The remaining notes are on the crystal's structure and ground state.", "r²SCAN+rVV10 puts Cu's and Ag's filled d levels too high, so such a compound's gap is typically 0.6 to 1.1 eV too narrow, and can close."], "caution": "Some of these results are doubtful; see the notes after them.", "values": {"host_band_gap_eV": 1.4, "stable_charges": [1, 0], "further_charges_may_be_stable": true, "transition_levels": [{"charges": "+1/0", "above_valence_band_eV": 1.39, "below_conduction_band_eV": 0.01, "kind": "shallow donor"}]}, "structure": {"cell": {"a": 4.085, "b": 17.989, "c": 11.919}, "sites": [["La", "4a", 0, 0.1174, 0], ["La", "4a", 0, 0.1323, 0.3838], ["Cu", "4a", 0, 0.2457, 0.6018], ["Ga", "4a", 0, 0.4259, 0.2312], ["Se", "4a", 0, 0.0434, 0.6251], ["Se", "4a", 0, 0.2933, 0.0264], ["Se", "4a", 0, 0.3136, 0.3373], ["Se", "4a", 0, 0.3614, 0.6894], ["Se", "4a", 0, 0.4992, 0.903]], "relaxed_in": "r²SCAN+rVV10", "starting_structure": "a calculated one from the Alexandria database"}, "ground_state": {"method": "r²SCAN+rVV10", "program": "our DFT code", "energy_above_hull_meV_per_atom": 43, "magnetic_order": "none"}, "notes_on_the_results": {"notes": ["VASP then ran HSE06 on two of the defect's structures and on the perfect cell, with the atoms held. Those are the states that were stable in r²SCAN or might become so, and the hybrid hasn't tested any other charge. The valence-band top is the perfect cell's highest level, moved by r²SCAN's step from its k-point to the true top, and the gap of 1.4 eV is HSE06's by our DFT code.", "As the Fermi level rises through the gap, the defect's charge goes from +1 to 0. (+1/0) is shallow: no deeper state of its electron was found, and a hydrogen-like model with a calculated band mass of 0.31 free-electron masses binds it by roughly 0.014 eV. No negative state was found to be stable in the gap.", "Counting from the valence-band top, the study from r²SCAN+rVV10's energies, in the same gap, has (+1/0) shallow, about 0.014 eV from the conduction-band bottom by a hydrogen-like model.", "At a charge of +1, it has 6 Se at 2.60 to 3.01 Å, where Cu had 3 Se at 2.34 Å, and lies 1.1 Å off the site.", "In HSE06 some of the charge is in a band at a charge of 0, so that state is left out.", "Much of the conduction-band bottom lies on La, whose 4f levels r²SCAN+rVV10 misplaces, so the defect's levels are less sure than usual. At a charge of −1 the extra electrons spread widely from each of the search's usual starting structures that settled in PBEsol, whose conduction band lies too low. So four distorted starting structures were relaxed again at a k-point where that band lies 0.18 eV higher. None gave a settled structure with those electrons localised in the gap. A DX centre isn't ruled out.", "These further numbers aren't settled. A state at a charge of 0 isn't counted, since some of the charge is in a band. If it is counted, then by HSE06's own states, at +1 and 0, (+1/0) lies 0.73 eV inside the conduction band. The energy of so spread an electron depends on the cell. At its one k-point, the perfect crystal's lowest empty level lies 0.87 eV above the conduction-band bottom, and the electron gains up to 0.10 eV by exchange with itself."], "on_the_method": {"known_error": "Twenty donors' levels were 0.13 eV from measured ones on average, but the eight deeper than 0.1 eV were 0.3 off and the worst 1.2."}}, "run_times": {"this_property": ["Our DFT code, r²SCAN single point, 2 runs (18 atoms): 20 s (24 k-points) and 55 s (120 k-points) on 4 vCPUs (AMD EPYC).", "Our DFT code, r²SCAN single point with band energies (18 atoms, 81 k-points, bands at 86 k-points): 35 s on 16 vCPUs (AMD EPYC).", "Our DFT code, r²SCAN single point with band energies, 2 runs (18 atoms, 81 k-points, bands at 4 k-points): 42 to 49 s each on 4 vCPUs (AMD EPYC).", "Our DFT code, HSE06 single point (18 atoms, 60 k-points): 5.3 min on 32 vCPUs (AMD EPYC).", "Our DFT code, r²SCAN DFPT Γ-point phonons, permittivity and Born charges with their ground state (18 atoms, 81 k-points, 192-point k-mesh for the density and further k-points of its own for the field's response): 5.6 min on 16 vCPUs (AMD EPYC).", "pydefect, finite-size charge corrections, 11 runs: 2 to 3 s each on 4 vCPUs (AMD EPYC), summing to 26 s.", "Its runs, timed or not, include those on the perfect crystal, and the semilocal search for the defect's structures."]}}